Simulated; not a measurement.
{"material": "amorphous SiO₂/largely crystalline HfO₂ with an oxide layer of 75% Zr and 25% Na", "family": "dipole layers between amorphous silica and largely crystalline hafnia", "design": {"dopant": "Zr", "codopant": "Na", "share": 25}, "added_cations_1e14_per_cm2": {"Na": 1.81, "Zr": 5.44}, "method": "Learned potentials made this structure. NEP89 quenched the two films, and PET-MAD relaxed them, and then, with every mass set to 25 u, melted the middle of the stack at 5000 K, held it at 3200 K for 4.5 ps, cooled it to 1400 K in 9 ps and then to 100 K, and relaxed it. r²SCAN at 500 eV (PAW, Γ point, dipole correction) then relaxed it for up to 12 steps, towards 0.12 eV/Å. Atoms tagged 0 stayed where the potentials put them, and those tagged 2 moved as one body. The undoped stacks' and crystalline oxides' values were calculated beforehand in the DFT code, with the same PAW files. A threshold shift is the vacuum step of a blank, which is the same stack with a layer of HfO₂, less this stack's.", "check_against_measurements": "This method missed its check: for six elements, differences between mean shifts were 0.32 V off, where 0.25 was allowed and predicting no change gives 0.44. That supports a large change's direction, and not its size. The other quantities are unchecked. No measured shift was compared for Na. No measured shift was compared for Zr.", "limits": "There is no silicon channel, gate metal or fixed charge, and the layer was put at the interface by hand. The potentials have no explicit long-range electrostatics. PET-MAD's energies favour large dipoles more than r²SCAN's do, so it probably exaggerates differences between layers. The slab's free faces can set its gap. The melt's height is fixed by an assumed volume for each oxide, which the added thickness mostly repeats.", "note": "This is one small glass. Its step scatters from glass to glass by 0.6 to 1.2 V, depending on the layer, so only the mean of many is a prediction. A state's shares are as the DFT code divides it among the atoms, and another division would give other shares.", "zero_of_the_shifts": "The blank only adds HfO₂ to HfO₂, which should shift nothing, yet its vacuum step lies 0.26 ± 0.05 V from that of the stack with no layer, for an unknown cause. So the zero of these shifts is unsure by about that much, and those from the blank were mostly more negative than the measured ones.", "threshold_shift_of_all_cells_V": {"mean": -0.462, "standard_error": 0.076, "cells": 128, "mean_from_the_stack_with_no_layer": -0.198}, "r2SCAN": {"vacuum_step_hafnia_less_silica_eV": -0.829, "slab_gap_eV": 4.265, "highest_filled_state_shares": {"Si": 0.03, "O": 0.95, "Hf": 0.0, "Zr": 0.01, "Na": 0.0}, "lowest_empty_state_shares": {"Si": 0.01, "O": 0.31, "Hf": 0.04, "Zr": 0.63, "Na": 0.0}, "threshold_shift_V": -0.711, "largest_force_left_eV_per_angstrom": 0.112, "dopants": {"Na": {"effective_coordination_number": 4.85, "oxygen_bond_angstrom": 2.449, "share_of_its_oxygens_on_Si": 0.73, "share_of_its_oxygens_on_Hf": 0.18}, "Zr": {"effective_coordination_number": 4.97, "oxygen_bond_angstrom": 2.061, "share_of_its_oxygens_on_Si": 0.58, "share_of_its_oxygens_on_Hf": 0.46}}, "Si_O_Si_bridges": 39, "oxygens_on_one_Si": 19, "O_O_bonds": 0}, "structure_from_the_learned_potentials": {"cell_angstrom": [10.5, 10.5, 29.0], "elements": "Si O Si O O O O Si Si Si O Si Si O O O O O Si O O O Si Si O O Si O O Si Si O Si O O O O O Si O O Si O O O O O Si Si O O O O Si Si O O O O O O Si Si O O O O Si O Si O O O Hf Hf O Hf Hf O Hf Hf O O O O O O O O O Hf Hf Hf O O O O O O O Hf Hf Hf Hf O O O O Hf O O O Hf O O Hf O O O O O Hf O O O O O Hf O O O O Hf O Hf Hf Hf Hf O O O O O Hf Zr Na O O O O O O O O Zr Zr O O Zr Zr Na Zr O O O", "tags": "111110010000110110011101010101100001001110000101001011000001110010111011222111211211211111222111121211121212111112122212112122121112111112111221111111111111111111111", "positions_angstrom": [[7.577, 5.403, 9.744], [9.65, 6.927, 13.089], [1.752, 4.709, 10.529], [10.165, 9.532, 12.349], [7.122, 0.33, 9.731], [4.228, 0.771, 5.951], [3.615, 0.023, 8.306], [10.158, 6.573, 10.018], [8.544, 1.323, 6.067], [1.654, 8.799, 6.571], [7.317, 7.693, 6.048], [6.32, 3.353, 6.103], [5.653, 8.628, 16.766], [7.482, 3.823, 9.404], [10.498, 6.438, 8.492], [6.84, 5.791, 11.154], [9.132, 5.372, 10.23], [3.289, 8.769, 6.402], [4.272, 9.977, 6.921], [4.685, 10.431, 10.687], [0.611, 1.391, 12.089], [4.812, 8.825, 15.418], [1.027, 1.058, 5.782], [6.005, 3.329, 9.022], [3.034, 5.487, 7.968], [5.387, 2.328, 10.082], [7.544, 6.204, 6.691], [9.472, 7.893, 10.57], [8.376, 9.32, 7.931], [4.089, 4.579, 14.684], [7.572, 1.45, 13.335], [3.107, 3.1, 7.077], [0.102, 6.146, 6.913], [7.594, 2.522, 5.518], [7.888, 10.376, 5.651], [8.605, 1.168, 12.122], [9.104, 5.886, 6.384], [1.35, 9.315, 8.113], [3.13, 0.279, 11.165], [9.724, 0.238, 9.949], [1.082, 6.248, 10.739], [2.081, 4.222, 7.612], [1.308, 1.248, 7.388], [0.946, 4.78, 6.605], [2.177, 1.953, 5.004], [3.231, 1.372, 12.332], [8.712, 1.345, 7.711], [5.953, 0.952, 10.744], [7.343, 9.203, 6.651], [6.665, 4.953, 6.111], [2.606, 4.325, 14.075], [1.139, 9.95, 5.524], [6.235, 1.203, 12.301], [4.026, 5.751, 9.222], [8.544, 0.18, 8.835], [5.803, 9.532, 7.043], [6.145, 2.661, 7.582], [0.892, 7.412, 6.263], [7.179, 6.339, 8.27], [4.746, 3.244, 15.338], [1.457, 3.926, 9.129], [9.934, 0.461, 11.6], [2.012, 0.276, 8.499], [4.918, 3.121, 5.266], [3.311, 5.186, 10.613], [10.025, 1.533, 5.422], [2.086, 0.829, 9.995], [9.216, 8.248, 12.17], [5.22, 4.727, 8.945], [3.613, 2.255, 5.777], [4.309, 7.251, 9.679], [7.674, 8.685, 12.278], [1.967, 9.612, 22.147], [8.973, 7.941, 23.277], [0.234, 5.504, 21.669], [0.221, 6.139, 19.576], [8.972, 2.598, 21.075], [0.101, 0.22, 18.942], [8.983, 4.515, 22.174], [3.872, 5.505, 17.758], [5.544, 7.836, 19.62], [7.224, 6.696, 23.405], [3.574, 1.456, 17.189], [7.142, 1.069, 20.907], [5.471, 1.549, 22.851], [3.802, 8.893, 19.872], [7.216, 8.976, 19.779], [3.946, 5.778, 15.767], [1.729, 1.913, 15.132], [5.461, 1.609, 19.098], [3.714, 0.213, 22.684], [7.215, 0.213, 22.696], [5.471, 7.949, 23.271], [5.283, 7.258, 17.637], [3.804, 6.26, 19.701], [7.11, 0.16, 14.35], [3.717, 3.579, 20.627], [3.726, 9.135, 23.987], [0.028, 0.949, 17.029], [8.974, 1.545, 22.867], [8.787, 7.129, 15.5], [1.551, 2.357, 17.005], [3.604, 0.323, 18.925], [3.734, 5.508, 21.667], [7.471, 3.126, 13.62], [1.973, 1.549, 22.849], [5.22, 4.106, 17.931], [1.962, 7.042, 21.47], [9.203, 3.4, 15.195], [3.642, 1.038, 20.84], [7.223, 8.645, 16.265], [9.195, 6.816, 17.516], [1.956, 2.596, 21.044], [5.484, 4.522, 22.164], [9.555, 8.917, 15.181], [0.213, 0.211, 22.694], [5.464, 7.041, 21.465], [3.723, 6.694, 23.408], [7.139, 1.294, 17.016], [0.219, 9.131, 23.996], [1.94, 9.735, 18.453], [7.273, 0.438, 18.936], [7.213, 9.134, 23.996], [0.312, 6.214, 15.501], [1.983, 4.519, 22.166], [0.224, 6.69, 23.414], [7.233, 3.59, 20.635], [7.239, 5.505, 21.667], [0.217, 3.577, 20.641], [8.99, 1.5, 14.69], [7.217, 6.393, 19.759], [5.473, 9.614, 22.135], [5.344, 2.38, 17.036], [1.826, 1.731, 19.038], [0.502, 5.609, 17.545], [8.857, 7.685, 19.4], [5.486, 2.623, 21.05], [1.97, 7.944, 23.276], [2.196, 4.312, 17.613], [8.218, 5.119, 15.028], [0.282, 1.0, 20.886], [8.976, 7.038, 21.469], [8.967, 9.608, 22.15], [1.975, 7.926, 19.521], [6.992, 5.191, 13.218], [6.284, 8.359, 10.332], [10.316, 3.737, 16.886], [0.023, 3.804, 13.907], [0.084, 8.77, 19.807], [2.537, 9.295, 11.474], [7.065, 7.033, 14.223], [8.947, 1.576, 19.264], [2.076, 6.951, 17.741], [8.883, 9.754, 18.098], [8.717, 10.471, 16.026], [0.865, 5.667, 13.56], [1.308, 4.067, 11.888], [4.948, 8.183, 12.487], [6.267, 8.826, 13.813], [1.785, 2.444, 13.245], [2.749, 7.776, 15.415], [3.352, 7.547, 11.619], [2.331, 6.926, 13.22], [5.419, 9.737, 17.979], [5.111, 5.05, 13.488]]}, "structure_after_r2SCAN": {"cell_angstrom": [10.5, 10.5, 29.0], "elements": "Si O Si O O O O Si Si Si O Si Si O O O O O Si O O O Si Si O O Si O O Si Si O Si O O O O O Si O O Si O O O O O Si Si O O O O Si Si O O O O O O Si Si O O O O Si O Si O O O Hf Hf O Hf Hf O Hf Hf O O O O O O O O O Hf Hf Hf O O O O O O O Hf Hf Hf Hf O O O O Hf O O O Hf O O Hf O O O O O Hf O O O O O Hf O O O O Hf O Hf Hf Hf Hf O O O O O Hf Zr Na O O O O O O O O Zr Zr O O Zr Zr Na Zr O O O", "tags": "111110010000110110011101010101100001001110000101001011000001110010111011222111211211211111222111121211121212111112122212112122121112111112111221111111111111111111111", "positions_angstrom": [[7.548, 5.38, 9.713], [9.498, 6.82, 12.983], [1.687, 4.643, 10.498], [10.063, 9.44, 12.337], [7.094, 0.323, 9.686], [4.228, 0.771, 5.951], [3.615, 0.023, 8.306], [10.111, 6.544, 10.004], [8.544, 1.323, 6.067], [1.654, 8.799, 6.571], [7.317, 7.693, 6.048], [6.32, 3.353, 6.103], [5.403, 8.416, 16.622], [7.458, 3.792, 9.405], [10.498, 6.438, 8.492], [6.779, 5.767, 11.092], [9.102, 5.332, 10.2], [3.289, 8.769, 6.402], [4.272, 9.977, 6.921], [4.62, 10.382, 10.629], [0.529, 1.3, 12.024], [4.587, 8.637, 15.262], [1.027, 1.058, 5.782], [5.979, 3.304, 9.027], [3.034, 5.487, 7.968], [5.35, 2.304, 10.079], [7.544, 6.204, 6.691], [9.393, 7.858, 10.516], [8.376, 9.32, 7.931], [3.938, 4.433, 14.549], [7.469, 1.317, 13.272], [3.107, 3.1, 7.077], [0.102, 6.146, 6.913], [7.594, 2.522, 5.518], [7.888, 10.376, 5.651], [8.499, 1.055, 12.04], [9.104, 5.886, 6.384], [1.35, 9.315, 8.113], [3.081, 0.227, 11.151], [9.723, 0.173, 9.926], [1.025, 6.192, 10.744], [2.081, 4.222, 7.612], [1.308, 1.248, 7.388], [0.946, 4.78, 6.605], [2.177, 1.953, 5.004], [3.178, 1.27, 12.364], [8.712, 1.345, 7.711], [5.896, 0.892, 10.688], [7.343, 9.203, 6.651], [6.665, 4.953, 6.111], [2.444, 4.207, 13.967], [1.139, 9.95, 5.524], [6.136, 1.072, 12.254], [3.993, 5.708, 9.246], [8.544, 0.18, 8.835], [5.803, 9.532, 7.043], [6.145, 2.661, 7.582], [0.892, 7.412, 6.263], [7.179, 6.339, 8.27], [4.552, 3.063, 15.177], [1.418, 3.891, 9.087], [9.853, 0.365, 11.576], [2.012, 0.276, 8.499], [4.918, 3.121, 5.266], [3.248, 5.101, 10.602], [10.025, 1.533, 5.422], [2.083, 0.851, 9.983], [9.09, 8.176, 12.118], [5.203, 4.71, 8.958], [3.613, 2.255, 5.777], [4.221, 7.212, 9.699], [7.555, 8.621, 12.213], [1.647, 9.322, 21.974], [8.653, 7.65, 23.104], [-0.086, 5.214, 21.496], [-0.062, 5.863, 19.416], [8.651, 2.318, 20.912], [-0.199, -0.042, 18.786], [8.663, 4.224, 22.001], [3.618, 5.272, 17.605], [5.252, 7.581, 19.481], [6.904, 6.405, 23.232], [3.289, 1.247, 17.033], [6.825, 0.793, 20.741], [5.152, 1.258, 22.678], [3.516, 8.655, 19.702], [6.918, 8.723, 19.604], [3.784, 5.613, 15.64], [1.481, 1.742, 15.026], [5.157, 1.378, 18.937], [3.394, -0.078, 22.511], [6.896, -0.078, 22.523], [5.151, 7.658, 23.098], [5.017, 7.053, 17.492], [3.5, 6.008, 19.54], [6.95, 0.022, 14.278], [3.395, 3.307, 20.454], [3.406, 8.844, 23.814], [-0.247, 0.736, 16.886], [8.654, 1.254, 22.694], [8.581, 6.977, 15.377], [1.284, 2.158, 16.899], [3.308, 0.078, 18.75], [3.414, 5.217, 21.494], [7.336, 3.0, 13.515], [1.653, 1.258, 22.676], [4.958, 3.876, 17.776], [1.642, 6.751, 21.297], [9.017, 3.27, 15.05], [3.333, 0.766, 20.672], [6.974, 8.438, 16.137], [8.942, 6.606, 17.373], [1.638, 2.319, 20.892], [5.164, 4.231, 21.991], [9.327, 8.765, 15.064], [-0.107, -0.08, 22.521], [5.144, 6.75, 21.292], [3.404, 6.403, 23.235], [6.865, 1.092, 16.872], [-0.101, 8.84, 23.823], [1.64, 9.491, 18.302], [6.965, 0.198, 18.773], [6.893, 8.843, 23.823], [0.098, 6.045, 15.378], [1.663, 4.228, 21.993], [-0.096, 6.399, 23.241], [6.911, 3.312, 20.466], [6.919, 5.214, 21.494], [-0.102, 3.295, 20.477], [8.812, 1.363, 14.567], [6.911, 6.133, 19.592], [5.153, 9.323, 21.962], [5.068, 2.153, 16.882], [1.528, 1.483, 18.886], [0.247, 5.398, 17.399], [8.555, 7.426, 19.245], [5.165, 2.344, 20.89], [1.65, 7.654, 23.103], [1.949, 4.097, 17.433], [8.02, 4.984, 14.903], [-0.035, 0.722, 20.719], [8.657, 6.747, 21.296], [8.647, 9.318, 21.977], [1.692, 7.678, 19.371], [6.842, 5.066, 13.108], [6.181, 8.289, 10.305], [10.061, 3.535, 16.776], [-0.137, 3.695, 13.802], [-0.216, 8.502, 19.648], [2.428, 9.264, 11.426], [6.897, 6.902, 14.066], [8.64, 1.331, 19.096], [1.814, 6.731, 17.59], [8.595, 9.529, 17.948], [8.495, 10.32, 15.917], [0.701, 5.551, 13.447], [1.178, 3.964, 11.805], [4.813, 8.112, 12.379], [6.098, 8.713, 13.732], [1.682, 2.342, 13.19], [2.491, 7.664, 15.355], [3.185, 7.49, 11.593], [2.187, 6.821, 13.186], [5.133, 9.541, 17.804], [4.953, 4.902, 13.353]]}, "run_times": ["melt and quench of 2 cells with the learned potential PET-MAD, 64 runs (165 atoms): 2,110 to 6,546 s each on 4 vCPUs (AMD EPYC, Intel Xeon).", "r²SCAN relaxation, 128 runs (165 atoms): 109 to 1,124 s each on 16 vCPUs (AMD EPYC, Intel Xeon).", "HSE06 single point, 4 runs (165 atoms): 453 to 757 s each on 16 vCPUs (AMD EPYC)."]}